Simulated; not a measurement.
{"step": "MoOCl4* → MoCl4* + O*", "face": "Mo(111)", "about": "Part of a network of reactions for the thermal atomic layer deposition of Mo on itself. The slab was cut from the crystal at rev-vdW-DF2's lattice (a = 3.149 Å), and is 9.7 Å thick, with its lowest 50% of atoms held. In rev-vdW-DF2 its surface energy is 8% above that of the lowest face that was tried, (110). In rev-vdW-DF2's tests of this slab with Cl, CO and an adatom, a finer k-mesh than the energies' moved an energy of adsorption by up to 0.03 eV (1.5%), a wider cell (where the site was the same) by 0.010 eV (0.6%), and more held layers by 0.06 eV (3.7%), where the percentages are of those energies' mean size.", "method": "Plane-wave PAW DFT in our DFT code. rev-vdW-DF2 made the structures and vibrations, from starts that learned potentials proposed, and r²SCAN+rVV10, optB88-vdW and RPBE are single points on those structures. optB88-vdW is close kin to rev-vdW-DF2, so their agreement shows little, and RPBE has no dispersion, so it binds large fragments too weakly. A star marks what is adsorbed. Each fragment is alone in its cell on a clean face, where a film that grows is crowded and rough. Energies are electronic, with no zero-point energy unless they say so. The slab is Mo84, with its lowest 42 atoms held, in a cell of 1.20 nm² by 27.5 Å, with a dipole correction. Its k-mesh is 2×2 shifted for structures and 3×3 shifted for energies, which are extrapolated from a Gaussian smearing of 0.2 eV. Each energy had a search for lower electronic states. rev-vdW-DF2's also tested for a magnet, and the other methods have spin only where it found one. Wavenumbers are with the slab held still, so by the reduced mass the stretch of a bond to one of its atoms is too low, by up to about half where that atom is much the lighter. Reactants and products are each at their lowest found, and apart, from runs that aren't among those timed here. For a metal complex that any cycle doses, a whole silane, H2, O2, O3 and N2O, that is only among the forms in which it lands from the gas. Free molecules and solids were relaxed in rev-vdW-DF2 too, in cells and meshes of their own, and each method has one cutoff for them and the slab. Atoms count as bonded within 1.22 times the sum of their covalent radii plus 0.1 Å, and hollows of different stacking aren't told apart.", "search": "The learned potential PET-MAD began 36 scans and 80 guesses with the bonds half made, and refined the lowest, which it also tried at 24 other places. Another learned potential climbed from 32 copies of the lowest tops. DFT tried 3 of the lowest paths, and a lower one may exist. Moves between sites and conformers are taken to be faster than the step. One calculator jumped between all these structures, which is the likely cause of any warning on its trajectory's energy.", "known_errors": ["Against 15 barriers of small molecules on Ru, Rh, Ir and NiAl, derived from measurements (three are those of functionals that match molecular beams, one of them RPBE), the mean absolute error was 0.41 eV (46% of the mean size) in rev-vdW-DF2, 0.50 (55%) in r²SCAN+rVV10, 0.35 (39%) in optB88-vdW and 0.16 (18%) in RPBE. On average rev-vdW-DF2 put the 7 from the gas 0.56 eV (77%) too low, the 5 splittings on the surface 0.29 eV (31%) too low and the 3 recombinations 0.28 eV (22%) too high. In rev-vdW-DF2, 29 differences between them of over 0.2 eV (0.87 on average) were 58% off, and 86% had the right sign. So rev-vdW-DF2 missed our pass mark (0.2 eV and 25%, with differences under 50% off and 85% right in sign). RPBE met it. Trends between faces are barely tested. No measured case had a halogen, a precursor or a large ligand, or was on Mo or a silicide.", "In all 26 whole reactions that were checked against tabulated enthalpies (of metal halides, carbonyls and RuO₄), all four methods put the way from the gaseous precursor to the film too far uphill, by a mean 1.6 to 1.9 eV a molecule (47% to 57% of the mean size). Their spread doesn't show this error, and how it's shared among the steps is unknown.", "A random 162 steps were searched again on PET-MAD alone, about three times as hard and from another seed. In rev-vdW-DF2 its top was over 0.1 eV lower (about 14% of a typical barrier) in 24, and that much higher in 11. Only 10 of the lower ones were converged saddles that lead to the products, and those were at most 0.5 eV lower.", "As a test of the program alone, VASP made r²SCAN+rVV10 single points on the same structures for 1099 steps of smaller fragments without spin. Its barriers differed from our DFT code's by a mean 0.004 eV (0.6% of their mean size), and by at most 0.03."], "outcome": "On the lowest proposed path DFT couldn't converge this step's saddle, so the barrier is only an estimate, which may be too high or too low. The top is no stationary point: DFT relaxed it with its reacting coordinates held where PET-MAD's path was highest, and with springs on any other bond within the adsorbate that was about to part. ", "in_rev-vdW-DF2": {"apart": {"MoCl4*": "Mo to 4 Mo; Cl to 1 Mo (×3); Cl to 3 Mo", "O*": "O to 4 Mo"}, "at_the_top": {"bonds_to_the_slab_Å": {"Mo1–Mo(s)": [2.75, 2.79, 2.89, 3.02, 3.11, 3.2, 3.41], "Cl2–Mo(s)": [2.51, 2.55], "Cl3–Mo(s)": [2.49, 2.52], "Cl5–Mo(s)": [2.37], "O6–Mo(s)": [1.94, 2.01]}, "own_bonds_Å": {"Mo1–Cl2": 2.56, "Mo1–Cl3": 2.6, "Mo1–Cl4": 2.38, "Mo1–Cl5": 2.52}, "bader_charge_e": -2.24, "bader_charges_e": {"Mo1": 0.92, "Cl2": -0.56, "Cl3": -0.56, "Cl4": -0.53, "Cl5": -0.51, "O6": -0.99}, "work_function_eV": {"clean": 4.27, "with_it": 5.13}, "d_band_centre_of_the_bonded_atoms_when_clean_eV": -0.17, "largest_move_of_a_slab_atom_Å": 0.21, "wavenumbers_cm-1": "140i 44 63 95 112 125 142 156 165 182 186 194 237 244 289 315 325 563", "structure_Å": "Mo1 0.00 0.00 1.29; Cl2 2.29 1.03 1.81; Cl3 -2.52 -0.53 1.69; Cl4 0.17 -1.00 3.44; Cl5 -0.77 2.08 2.48; O6 1.79 -2.15 1.15; Mo(s) 0.22 -0.15 -1.49; Mo(s) 1.88 1.75 -0.60; Mo(s) -2.28 0.36 -0.65; Mo(s) 1.06 -2.64 -0.58; Mo(s) -1.52 -2.16 0.10; Mo(s) -0.69 2.39 0.14; Mo(s) 2.78 -0.74 0.11"}}, "notes": ["MoOCl4* has no energy, as it relaxed to MoOCl* + 3 Cl*."], "doubts": ["Some of these results are doubtful; see the notes after them."], "notes_on_the_results": {"doubts": ["On PET-MAD the molecule broke as it landed in 105 of 112 tries, so it probably also has a faster way to split than this one."]}, "run_times": ["a search for a fragment's poses with the learned potential PET-MAD (90 atoms): 1,105 s on 16 vCPUs (AMD EPYC).", "a search for a step's saddles with the learned potential PET-MAD (90 atoms): 3,867 s on 16 vCPUs (AMD EPYC).", "rev-vdW-DF2 search for a saddle and its ends in our DFT code, with the learned potential PET-MAD choosing the steps, 2 runs (90 atoms): 950 to 3,908 s each on 16 vCPUs (Intel Xeon).", "rev-vdW-DF2 relaxation of a slab in our DFT code (84 atoms): 71 s on 16 vCPUs (Intel Xeon).", "rev-vdW-DF2 single point on a slab in our DFT code, with a search for lower electronic states, 3 runs (84 to 90 atoms): 73 to 595 s each on 16 vCPUs (AMD EPYC, Intel Xeon).", "r²SCAN+rVV10 single point on a slab in our DFT code, with a search for lower electronic states, 2 runs (84 to 90 atoms): 220 to 576 s each on 16 vCPUs (AMD EPYC, Intel Xeon).", "optB88-vdW single point on a slab in our DFT code, with a search for lower electronic states, 2 runs (84 to 90 atoms): 70 to 82 s each on 16 vCPUs (AMD EPYC).", "RPBE single point on a slab in our DFT code, with a search for lower electronic states, 2 runs (84 to 90 atoms): 80 to 131 s each on 16 vCPUs (AMD EPYC, Intel Xeon).", "searches for saddles and their ends with a learned potential, and not DFT (90 atoms): 31 s on one shared H100.", "rev-vdW-DF2 force constants of an adsorbate by finite differences in our DFT code (90 atoms): 1,073 s on 16 vCPUs (Intel Xeon)."]}